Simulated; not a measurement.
{"formula": "La3YTi4O14", "space_group": "R-3m", "property": "surface energy and band edges", "of": {"face": "(2 0 -2 5)", "terminations": ["LaTiO4 (out of La3TiO4), with 2 O at 0.52 Å beneath it as cut", "O, with O at 0.20 Å, 2 La (out of La3TiO4) at 0.42 Å and O at 0.64 Å beneath it as cut"]}, "method": {"name": "r²SCAN on a slab", "program": "dft"}, "notes": ["The cut isn't flat, but goes round some atoms.", "The cut breaks 7.7 La–O (2.28 to 2.60 Å), 7.7 Ti–O (1.98 Å) and 2.6 Y–O (2.13 to 2.56 Å) bonds per nm², for the two new faces together.", "The slab's two sides differ, so its energy and stress are their means, and any pair of numbers is in the order of the terminations.", "The slab is bare and stoichiometric. A learned potential (PET-OMat) chose its cut.", "The remaining notes are on the crystal's structure and ground state.", "In a wide-gap oxide of Ti, V, Nb, Ta, Mo or W, the gap in r²SCAN is typically 0 to 15% below the measured edge of absorption, by our tests."], "caution": "Some of these results are doubtful; see the notes after them.", "structure": {"cell": {"a": 7.314, "c": 17.926}, "sites": [["La", "9d", 0.5, 0, 0.5], ["Y", "3a", 0, 0, 0], ["Ti", "3b", 0, 0, 0.5], ["Ti", "9e", 0.5, 0, 0], ["O", "6c", 0, 0, 0.1188], ["O", "18h", 0.1321, 0.8679, 0.441], ["O", "18h", 0.134, 0.866, 0.6902]], "relaxed_in": "r²SCAN", "starting_structure": "a calculated one from the Materials Project", "slab": {"atoms": 176, "thickness_A": 19.0, "surface_cell": {"a": 7.31, "b": 16.36, "gamma": 102.9}}}, "values": {"mean_surface_energy_J_per_m2": null, "ionisation_energy_eV": null, "electron_affinity_eV": null}, "ground_state": {"method": "r²SCAN", "program": "dft", "energy_above_hull_meV_per_atom": 50, "magnetic_order": "none"}, "notes_on_the_results": {"notes": ["As cut, the slab has an electric field inside, from a polar cut or from charge that passes between its sides, and it wasn't relaxed. Another termination of this face needn't have one. Such a field tilts a slab's levels, and makes its energy depend on its thickness. So its figures are unreliable, and none is given as a value."], "on_the_method": {"known_error": "None applies, since it gives no value."}}, "run_times": {"this_property": ["The learned potential PET-OMat, first guess at the structure, which DFT may not use (22 atoms): 15 s on 4 vCPUs (AMD EPYC).", "The learned potential PET-OMat, screening and relaxations of candidate slabs, 6 runs (at most 128 atoms): from 93 s (1 face) to 6.6 min (12 faces) on 16 vCPUs, summing to 18 min.", "r²SCAN single point, 21 runs: from 16 s (22 atoms, 66 k-points) to 5.2 min (110 atoms, 48 k-points, cell with vacuum) on 16 vCPUs, summing to 37 min.", "r²SCAN single point, 4 runs (176 atoms, 32 k-points, cell with vacuum): 7.5 to 8.2 min each on 32 vCPUs (AMD EPYC), summing to 31 min.", "r²SCAN single point, 5 runs (22 atoms): from 11 s (45 k-points) to 26 s (99 k-points) on 4 vCPUs (Intel Xeon), summing to 82 s.", "r²SCAN relaxation in a fixed cell, 2 runs (6 k-points, cell with vacuum): 45 s (66 atoms, 7 steps) and 2.2 min (110 atoms, 14 steps) on 16 vCPUs (AMD EPYC).", "r²SCAN single point with band energies (110 atoms, 6 k-points, bands at 17 k-points, cell with vacuum): 1.8 min on 16 vCPUs (AMD EPYC).", "r²SCAN single point with band energies (22 atoms, 3×3×3 k-mesh, bands at 1 k-point): 5 s on 4 vCPUs (Intel Xeon).", "HSE06 single point with band energies (22 atoms, 3×3×3 k-mesh, bands at 5 k-points): 31 s on 16 vCPUs (AMD EPYC).", "Together these used 33 vCPU-hours.", "These runs were for 9 cuts of its faces together."]}}